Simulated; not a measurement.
{"formula": "HgCd3Se4", "space_group": "P-43m", "property": "point defect", "of": {"defect": "F on Se's site"}, "method": {"name": "r²SCAN+rVV10 supercell at one k-point, searched from several starting structures in PBEsol, corrected for its size, and set against HSE06's band edges", "program": "VASP 6.6.1, with our DFT code for the band edges and the permittivity, and pydefect 0.10.1 for the correction"}, "notes": ["Charges from +1 to −1 were calculated, in a supercell of 48 atoms whose images lie 10.6 Å apart. There, at one mean-value k-point, away from Γ, VASP relaxed twelve defect structures with PBEsol, and then, with r²SCAN+rVV10, the best at each charge that the defect held. A relaxation stops, often at its first step in the second functional, once it is predicted to gain under 4 meV more in the first or 8 meV in the second, and that gain is counted. One that runs out of steps may have up to 50 meV left. The size correction (after Kumagai and Oba) uses a static permittivity of 13.1.", "F₂ is taken as no richer than at 1000 K and 1 bar, and all else is at 0 K.", "Only the nearest neighbours are listed, so longer bonds may be left out.", "The remaining notes are on the crystal's structure and ground state.", "Without spin–orbit coupling, a narrow gap in r²SCAN+rVV10 of a compound of Sb, Te, Hg or Tl can be too wide as well as too narrow.", "With spin–orbit coupling a gap in r²SCAN+rVV10 is usually too narrow, so it needn't be nearer the real one than the gap without."], "structure": {"cell": {"a": 6.112}, "sites": [["Hg", "1a", 0, 0, 0], ["Cd", "3c", 0, 0.5, 0.5], ["Se", "4e", 0.2516, 0.2516, 0.2516]], "relaxed_in": "r²SCAN+rVV10", "starting_structure": "a calculated one from the Alexandria database"}, "values": {"host_band_gap_eV": 1.07, "stable_charges": [1, 0], "transition_levels": [{"charges": "+1/0", "above_valence_band_eV": 1.06, "below_conduction_band_eV": 0.01, "kind": "shallow donor"}], "formation_energy_with_fermi_level_at_valence_band_top_eV": {"+1": 0.24, "0": 1.3, "-1": 2.65}, "formation_energy_with_fermi_level_in_mid_gap_eV": 0.78, "growth_for_these_energies": {"favours_the_defect": "most", "chemical_potentials_from_elements_at_0_K_eV": {"F": -3.32, "Se": -0.51}, "in_equilibrium_with": ["the phases into which the crystal would decompose, in its place", "elemental Hg", "solid CdSe from the Materials Project", "solid HgSe from the Materials Project", "solid CdF₂ from the Materials Project"]}}, "ground_state": {"method": "r²SCAN+rVV10", "program": "our DFT code", "energy_above_hull_meV_per_atom": 9, "magnetic_order": "none"}, "notes_on_the_results": {"notes": ["Aligned by the mean electrostatic potential, HSE06's valence-band top lies 0.26 eV below r²SCAN+rVV10's, and its conduction-band bottom 0.26 eV above r²SCAN+rVV10's, whose gap is 0.55 eV with the supercell's settings. These values leave out spin–orbit coupling, which narrows the ground state's gap by 0.11 eV. Unless it is said below, a deep level stays put while those edges move, so its depth changes by that edge's shift.", "The level (+1/0) is shallow: no deeper state of its electron was found by a search that began in PBEsol, and a hydrogen-like model with a calculated band mass of 0.084 free-electron masses binds it by under 0.01 eV. No negative state was found to be stable in the gap (though the crossing (+1/−1) lies only 0.14 eV inside the conduction band).", "At a charge of +1, it has 3 Cd at 2.35 Å, where Se had 3 Cd at 2.64 Å and 1 Hg at 2.66 Å (of which 1 Hg is now 3.72 Å away), and lies 0.5 Å off the site.", "At a charge of −1 it or the atoms near it can rearrange, but the best such structure that was found misses being stable by 0.28 eV where it comes nearest: it has 3 Cd at 2.23 to 2.71 Å, where Se had 3 Cd at 2.64 Å and 1 Hg at 2.66 Å (of which 1 Hg is now 2.99 Å away), and lies 1.3 Å off the site, and one Hg atom has moved 1.1 Å towards the defect's site.", "These energies put the crystal 9 meV per atom above its competing phases of other formulas, which is within the functional's error, so it is taken as level with them, which narrows the chemical potentials' range or fixes them."], "on_the_method": {"known_error": "Twenty donors' levels were 0.15 eV from measured ones on average, but the seven deeper than 0.1 eV were 0.4 off and the worst 1.4; formation energies were 0.5 eV off for Schottky and Frenkel pairs, nearly all in halides, and a like calculation of neutral oxygen vacancies was 0.8 eV off."}}, "run_times": {"this_property": ["Our DFT code, r²SCAN single point, 2 runs (8 atoms): 7 s (54 k-points) and 10 s (256 k-points) on 4 vCPUs (AMD EPYC).", "Our DFT code, r²SCAN single point with band energies, 2 runs (8 atoms, 5×5×5 k-mesh): 6 s (bands at 2 k-points) and 14 s (bands at 36 k-points) on 4 vCPUs (AMD EPYC).", "Our DFT code, HSE06 single point (8 atoms, 5×5×5 k-mesh): 26 s on 16 vCPUs (AMD EPYC).", "Our DFT code, r²SCAN single point with band energies (8 atoms, 5×5×5 k-mesh, bands at 4 k-points): 6 s on 4 vCPUs (Intel Xeon 6975P-C).", "Our DFT code, r²SCAN DFPT Γ-point phonons, permittivity and Born charges with their ground state (8 atoms, 256 k-points, further k-points of its own for the field's response): 2.3 min on 4 vCPUs (AMD EPYC 9R45).", "pydefect, finite-size charge corrections, 11 runs: 2 to 5 s each on 4 vCPUs (Intel Xeon), summing to 40 s.", "Its runs, timed or not, include those on the perfect crystal, and any on an element, but not those behind its hull of competing phases."]}}